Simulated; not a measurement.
{"formula": "Sr2Mg3In2", "space_group": "C2/m", "property": "magnetic moments under pressure", "method": {"name": "r²SCAN, from cells of slightly less and more volume with the shape and atoms relaxed, at 0 K", "program": "dft", "known_error": "In our tests of r²SCAN on three strongly magnetic metals, the net moment's fall with pressure was within 12% of the measured one in two of them, but three times too small in YFe₂, and in 29 crystals whose d ln m/d ln V was 1 or more, another meta-GGA found no magnetic order in half, and typically differed by a factor of two in the rest."}, "caution": "The crystal's structure or ground state is in some doubt; see the notes after the results.", "values": {"log_moment_slope_with_log_volume": 0.0, "hydrostatic_bulk_modulus_GPa": 32.3}, "structure": {"cell": {"a": 11.967, "b": 4.898, "c": 7.749, "beta": 113.6}, "sites": [["Sr", "4i", 0.3514, 0, 0.2268], ["Mg", "2a", 0, 0, 0], ["Mg", "4i", 0.1159, 0, 0.4309], ["In", "4i", 0.3578, 0, 0.7734]], "relaxed_in": "r²SCAN", "starting_structure": "a calculated one from the Alexandria database"}, "ground_state": {"method": "r²SCAN", "program": "dft", "energy_above_hull_meV_per_atom": 49, "magnetic_order": "ferromagnetic", "kind_of_order_is_decided_in_this_method": false}, "notes_on_the_results": {"notes": ["With 2% less and more volume (steps of 0.02 in ln V), and the shape and atoms relaxed, in the same magnetic order, the pressure changes by +0.67 and −0.62 GPa, which is a bulk modulus of 32.3 GPa. Each 1% of volume changes a by 0.34%, b by 0.21% and c by 0.50%, and the angles too.", "The integral of the spin density's size, which is 0.07 μB per atom, changes by 0.00% when squeezed and by 0.00% when stretched, so d ln m/d ln V is 0.00. The net moment changes by +0.002 and −0.003 μB per formula unit.", "The remaining notes are on the crystal's structure and ground state.", "The magnetic order is undecided, since no order with opposed spins was tried. DFT often gives a metal weak moments that the real one lacks, so this one's may not be real."]}, "run_times": {"this_property": ["r²SCAN relaxation in a fixed cell, 9 runs (7 atoms, 480 k-points, spin-polarised): from 22 s (3 steps) to 2.0 min (4 steps) on 16 vCPUs, summing to 7.2 min."]}}